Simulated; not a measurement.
{"formula": "MgCdSe2", "space_group": "Cm", "property": "lattice thermal conductivity", "of": {"temperature_K": 600}, "method": {"name": "the phonons' Boltzmann equation with three-phonon, four-phonon and isotope scattering, and wave-like tunnelling between branches, on forces from r²SCAN+rVV10", "program": "The DFT code, phono3py 4.13 and FourPhonon 1.3, with our own scripts for the force constants", "known_error": "In our tests near 300 K, some in PBEsol, crystals that were too anharmonic for this method or had imaginary modes came out at 0.3 to 4 times the measured value."}, "notes": ["Mg and Cd are ordered here on sites with like surroundings, over which a real sample may mix them at random. The conductivity is the ordered model's. Scattering by disorder is left out, so the disordered alloy's may be several times lower, above all where it mixes unlike masses.", "An element's sites are numbered in the order in which the structure lists them.", "Wavevectors q are in the reciprocal axes of the conventional cell.", "The remaining notes are on the crystal's structure and ground state.", "The gap in r²SCAN+rVV10 is typically 20 to 30% too narrow, by our tests."], "caution": "Some of these results are doubtful; see the notes after them.", "values": {"conductivity_W_per_m_K": null}, "structure": {"cell": {"a": 14.108, "b": 4.259, "c": 7.348, "beta": 100.14}, "sites": [["Mg", "2a", 0, 0, 0], ["Mg", "2a", 0.2521, 0, 0.752], ["Cd", "2a", 0.5024, 0, 0.5028], ["Cd", "2a", 0.7501, 0, 0.2446], ["Se", "2a", 0.068, 0, 0.6984], ["Se", "2a", 0.312, 0, 0.4428], ["Se", "2a", 0.5593, 0, 0.1789], ["Se", "2a", 0.8154, 0, 0.9283]], "relaxed_in": "r²SCAN+rVV10", "starting_structure": "a calculated one from the Alexandria database"}, "ground_state": {"method": "r²SCAN+rVV10", "program": "dft", "energy_above_hull_meV_per_atom": 13, "magnetic_order": "none"}, "notes_on_the_results": {"notes": ["The conductivity isn't settled, since in displacements as large as thermal motion's at 600 K the cubic forces are 31.9% of the harmonic ones, and we trust force constants of the lattice at rest only up to 30%. Its phonons' widths are on average 3.6% of their frequencies. The fitted force constants give no imaginary phonon.", "The solution itself came to 2.15 W/(m K), as a mean over directions. That and the figures below may be far off, and count as no values. In our tests, crystals that were too anharmonic mostly came out at 0.4 to 0.9 times their measured conductivities, but CuI at 4 times. The force constants were fitted to the forces in 178 randomly displaced supercells, with Born charges found by perturbation theory with r²SCAN.", "By direction, the solution came to 1.83 W/(m K) along a, 2.45 along b and 2.16 along c.", "The heat capacity is 1.50 MJ/(m³ K). In displacements as large as classical thermal motion's, the cubic forces are 32% of the harmonic ones. The strongest bonds set that figure, which says little of a loosely held atom. Over all the modes, most of which carry little heat, the phonons' widths are on average 3.6% of their frequencies, and would be 1.8% without four-phonon scattering. Four-phonon collisions make 29% of the scattering of those that carry the heat.", "Half of the heat is carried by phonons below 28 cm⁻¹, and nine tenths below 86, in a spectrum that reaches 319 and whose widest gap runs from 196 to 269. Half is carried by free paths of over 42 nm, in modes that hold 0.73% of the heat capacity. Half is carried by phonons that are faster than 1.9 km/s, and half by those that live longer than 21 ps. These medians follow whichever modes still carry the heat, so more scattering can raise them.", "By frequency, in steps of 20 cm⁻¹ from zero, the shares of the heat are 25, 44, 11, 8, 5 and 3%, with 4% above 120. By branch, counted from the lowest at each wavevector, the first 6 carry 26, 31, 16, 4, 4 and 3%, and the other 18 together 17%.", "These are the 8 modes with the largest shares of the heat on this mesh of 1,350 wavevectors, each with its number of equivalent wavevectors, its frequency, speed and lifetime, and their joint share: branch 3 at q = (0, 0, 1/9), ×2, 21 cm⁻¹, 4.1 km/s, 68 ps, 3.0%; branch 3 at q = (0, 1/15, 0), ×2, 21 cm⁻¹, 3.8 km/s, 64 ps, 2.5%; branch 2 at q = (0, 1/15, 1/9), ×4, 16 cm⁻¹, 2.8 km/s, 61 ps, 2.1%; branch 2 at q = (0, 0, 1/9), ×2, 11 cm⁻¹, 2.1 km/s, 160 ps, 1.9%; branch 2 at q = (1/5, 1/15, 0), ×4, 16 cm⁻¹, 2.4 km/s, 63 ps, 1.6%; branch 3 at q = (1/5, 0, −1/9), ×2, 27 cm⁻¹, 4.2 km/s, 38 ps, 1.6%; branch 2 at q = (0, 1/15, 0), ×2, 13 cm⁻¹, 2.5 km/s, 95 ps, 1.6%; branch 3 at q = (1/5, 1/15, 0), ×4, 28 cm⁻¹, 3.7 km/s, 26 ps, 1.5%. The modes nearest Γ also stand for the longer waves that the mesh misses, so their shares, and those of the lowest frequencies, depend on the mesh. The four-phonon rates are sampled at random, so the lifetime and share of a mode that is scattered mostly that way can be far off.", "It would be 50% higher without four-phonon scattering, 1% higher with one isotope of each element, and 1% lower by relaxation times, which treat every collision as resisting the flow. Tunnelling between modes gives 6% of it, or 0.12 W/(m K), which is left out of the shares of the heat above. Our own correction for the longest sound waves, which phono3py's mesh samples poorly, gives 12% of the conductivity. In grains of 100 nm, whose walls scatter every phonon, it is 1.44 W/(m K), or 67% as much. That includes 0.12 W/(m K) of tunnelling, which was calculated again with the walls' scattering added to the modes' widths. Of the heat in those grains, tunnelling aside, half is carried below 37 cm⁻¹ and nine tenths below 102, and the lowest three branches carry 60%. With tunnelling, the conductivity within such a grain is 1.18 W/(m K) along a, 1.79 along b and 1.35 along c. Tunnelling isn't calculated again for the mean values without four-phonon scattering and with one isotope of each element, but is held at 0.12 W/(m K).", "By the fitted force constants, the lowest optical mode at Γ is 36 cm⁻¹, moving the atoms mostly along b, with 63% of its kinetic energy on Cd (33% on Cd2 and 31% on Cd1) and 35% on Se (16% on Se2 and 15% on Se1); and the lowest mode of the waves that double the cell, at the zone-boundary point q = (1, 0, 0), is 30 cm⁻¹, moving the atoms mostly along b, with 60% of its kinetic energy on Cd (37% on Cd2 and 23% on Cd1) and 39% on Se (21% on Se2 and 13% on Se1). Under 40 cm⁻¹ the fit can be off by tens of cm⁻¹, and can hide a weak instability. A mode can be low because its atoms are heavy, so these shares needn't show which atom is held most loosely.", "A separate calculation of its harmonic spectrum, by frozen waves, found no imaginary mode at its own wavevectors."]}, "run_times": {"this_property": ["Drawing of randomly displaced supercells: 2 s on 4 vCPUs (AMD EPYC).", "r²SCAN+rVV10 single point, 158 runs: from 7 s (24 atoms, 12 k-points) to 21 s (40 atoms, 12 k-points) on 16 vCPUs (AMD EPYC), summing to 35 min.", "r²SCAN+rVV10 single point, 24 runs (24 atoms): from 15 s to 20 s (both of those: 2×2×2 k-mesh) on 4 vCPUs (AMD EPYC), summing to 7.2 min.", "r²SCAN DFPT permittivity and Born charges with their ground state (8 atoms, 80 k-points, 360-point k-mesh for the density and further k-points of its own for the field's response): 80 s on 16 vCPUs (AMD EPYC).", "phono3py and FourPhonon, phonon Boltzmann transport with three-phonon scattering and randomly sampled four-phonon processes, after a fit of force constants to given forces (8 atoms, 1,350 three-phonon q-points): 6.2 min on 16 vCPUs (AMD EPYC).", "Together these used 12 vCPU-hours."]}}